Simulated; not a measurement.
{"formula": "Ba2CaTeO6", "space_group": "Fm-3m", "property": "Bader charges", "method": {"name": "r²SCAN, with Bader's analysis of the density", "program": "our DFT code", "known_error": "In our tests on over 100 crystals, our DFT code's and VASP's mean charges of an element differed by 0.01 e in the median, and by about 0.3 e at most, in perchlorates, where our DFT code's match a calculation with all the electrons."}, "notes": ["A Bader charge is not an oxidation state: in a salt it's usually smaller, and in an alloy it also counts how the atoms share the space.", "Our own script averages the atoms' charges, and gives any maximum of the density on a bond between two like atoms of a non-metal or metalloid to those atoms.", "The values leave out spin–orbit coupling.", "The remaining notes are on the crystal's structure and ground state.", "The gap in r²SCAN is typically 20 to 30% too narrow, by our tests."], "structure": {"cell": {"a": 8.41}, "sites": [["Ba", "8c", 0.25, 0.25, 0.25], ["Ca", "4a", 0, 0, 0], ["Te", "4b", 0.5, 0.5, 0.5], ["O", "24e", 0.2705, 0, 0]], "relaxed_in": "r²SCAN", "starting_structure": "a calculated one from the Open Quantum Materials Database"}, "values": {"mean_charges_e": {"Ba": 1.6, "Ca": 1.58, "Te": 3.42, "O": -1.37}, "mean_basin_volumes_Å3": {"Ba": 23.0, "Ca": 10.8, "Te": 8.2, "O": 13.9}}, "ground_state": {"method": "r²SCAN", "program": "our DFT code", "energy_above_hull_meV_per_atom": 0, "magnetic_order": "none"}, "repeats": [{"of": "Bader's analysis", "report": ["The program critic2 divided VASP's r²SCAN density of our DFT code's structure among the atoms by Bader's method.", "Bader charges, in e, as each element's mean: Ba +1.60, Ca +1.58, Te +3.23 and O −1.33."]}], "notes_on_the_results": {"notes": ["The remaining notes are on the crystal's structure and ground state.", "The crystal's relaxation began in space group C2/m with 10 atoms in the primitive cell, and ended within 0.03 Å of the higher symmetry of space group Fm-3m."]}, "run_times": {"this_property": ["Our DFT code, r²SCAN single point with Bader charges (10 atoms, 294 k-points): 18 s on 4 vCPUs (AMD EPYC)."]}}